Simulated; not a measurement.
{"formula": "BiNiF5", "space_group": "C2/c", "property": "lattice thermal conductivity", "of": {"temperature_K": 300}, "method": {"name": "harmonic phonons by finite displacements in r²SCAN+U", "program": "Our DFT code for the forces and phonopy 4.13 for the interpolation, with our own scripts for the force constants and sums", "known_error": "In our tests of r²SCAN, 11 of 136 crystals with a measured structure had an imaginary mode, and in 7 crystals whose lowest mode was at 20i to 73i cm⁻¹, VASP's lay within 9 cm⁻¹ of it."}, "notes": ["Wavevectors q are in the reciprocal axes of the conventional cell.", "The vibrations are calculated without spin–orbit coupling, which can shift them with such heavy atoms.", "The remaining notes are on the crystal's structure and ground state.", "In our tests on five chlorides and bromides, the gap in r²SCAN with a U was up to 1.5 eV too narrow. We have tested no fluoride, whose gap may be several eV too narrow.", "With spin–orbit coupling a gap in r²SCAN+U is usually too narrow, so it needn't be nearer the real one than the gap without.", "r²SCAN+U can choose the wrong magnetic order, or give one to a crystal that really has none."], "caution": "Some of these results are doubtful; see the notes after them.", "values": {"conductivity_W_per_m_K": null}, "structure": {"cell": {"a": 9.163, "b": 6.643, "c": 7.724, "beta": 114.98}, "sites": [["Bi", "4e", 0, 0.445, 0.25], ["Ni", "4a", 0, 0, 0], ["F", "4e", 0, 0.0877, 0.25], ["F", "8f", 0.0054, 0.3037, 0.9617], ["F", "8f", 0.236, 0.0125, 0.6205]], "relaxed_in": "r²SCAN+U (U = 2.4 eV on Ni)", "starting_structure": "a calculated one from the Alexandria database"}, "ground_state": {"method": "r²SCAN+U", "program": "our DFT code", "energy_above_hull_meV_per_atom": 68, "magnetic_order": "antiferromagnetic"}, "notes_on_the_results": {"notes": ["No conductivity was calculated, since the Boltzmann equation needs every phonon to be real.", "There are imaginary modes at 2 of the 7 wavevectors that were calculated. The lowest calculated mode is 22i cm⁻¹ at q = (2/3, 0, −1/3). It has 69% of its kinetic energy on F and 21% on Bi. F moves furthest. So the crystal would probably distort at 0 K, unless zero-point motion prevents it. Heat can make such a structure stable, which harmonic phonons can't show."]}, "run_times": {"this_property": ["Our DFT code, r²SCAN+U single point, 131 runs (spin-polarised): from 13 s (14 atoms, 4×4×4 k-mesh) to 2.1 min (42 atoms, 25 k-points) on 16 vCPUs, summing to 95 min.", "Our DFT code, PBEsol+U single point (14 atoms, 48 k-points, spin-polarised): 18 s on 4 vCPUs (AMD EPYC).", "Our DFT code, PBEsol+U single point (14 atoms, 192 k-points, spin-polarised): 20 s on 16 vCPUs (AMD EPYC).", "Our DFT code, PBEsol+U relaxation (14 atoms, 48 k-points, spin-polarised, 6 steps): 14 s on 16 vCPUs (AMD EPYC).", "Our DFT code, PBEsol+U single point with band energies, 3 runs (14 atoms, 192 k-points, spin-polarised): from 22 s (bands at 68 k-points) to 29 s (bands at 185 k-points) on 16 vCPUs (AMD EPYC), summing to 77 s.", "Our DFT code, PBEsol+U DFPT permittivity and Born charges with their ground state (14 atoms, 48 k-points, further k-points of its own for the field's response, spin-polarised): 83 s on 16 vCPUs (AMD EPYC).", "phonopy, phonon spectrum and thermal properties from given force constants (14 atoms): 4 s on 4 vCPUs (AMD EPYC).", "phonopy, phonon density of states from given force constants (14 atoms): 2 s on 4 vCPUs (AMD EPYC).", "Together these used 26 vCPU-hours."]}}